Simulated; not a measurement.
{"formula": "V2NiRh3", "space_group": "Cmmm", "property": "plasma frequency and Fermi velocity", "method": {"name": "r²SCAN", "program": "The DFT code and BoltzTraP2 26.3.1", "known_error": "In our tests on 28 metals, its plasma frequencies missed the measured ones by 13% in the median and were mostly too high, most of all in the magnets Fe and FeSn, at 1.7 and 2.6 times the measured."}, "notes": ["BoltzTraP2 interpolated the bands from 1074 irreducible k-points. The sums over the Fermi surface are at 300 K, without spin–orbit coupling. The plasma frequency is Drude's, unscreened. All electrons are taken to have one mean free path λ, which isn't calculated. Correlations that make electrons heavier are left out.", "These are the figures of the magnetic order that is given, and can change much with that order.", "The remaining notes are on the crystal's structure and ground state.", "r²SCAN can give a metal moments that are too large, or that the real one lacks, and can choose the wrong order."], "structure": {"cell": {"a": 3.816, "b": 11.431, "c": 3.57}, "sites": [["V", "4i", 0, 0.3386, 0], ["Ni", "2a", 0, 0, 0], ["Rh", "2c", 0.5, 0, 0.5], ["Rh", "4j", 0, 0.1662, 0.5]], "relaxed_in": "r²SCAN", "starting_structure": "a calculated one from the Alexandria database"}, "values": {"plasma_frequency_eV": 4.08, "rms_fermi_velocity_1e5_m_per_s": 3.32, "resistivity_times_mean_free_path_1e-16_ohm_m2": 11.1, "lowest_plasma_frequency_eV": 3.6, "highest_plasma_frequency_eV": 4.62, "resistivity_times_mean_free_path_along_best_axis_1e-16_ohm_m2": 9.4, "resistivity_times_mean_free_path_along_worst_axis_1e-16_ohm_m2": 13.5, "spin_polarisation_of_current_percent": 5}, "ground_state": {"method": "r²SCAN", "program": "dft", "energy_above_hull_meV_per_atom": 5, "magnetic_order": "ferrimagnetic"}, "notes_on_the_results": {"notes": ["The plasma frequency is 4.62 eV along a, 3.96 along c and 3.60 along b, with a root mean square of 4.08.", "The resistivity times λ is 9.40 × 10⁻¹⁶ Ω m² along a, 11.3 along c and 13.5 along b, with a harmonic mean of 11.1.", "The mean plasma frequency is 2.95 eV for the majority spin and 2.82 eV for the minority spin, which add in squares. In these sums the two spins have 0.56 and 0.19 states per eV and atom, with root-mean-square velocities of 2.79 and 4.51 × 10⁵ m/s. With one relaxation time, the current's spin polarisation is 5%, in favour of the majority spin."]}, "run_times": {"this_property": ["r²SCAN single point with band energies, 6 runs (6 atoms, 1,080 k-points, spin-polarised): from 13 s (bands at 165 k-points) to 18 s (bands at 537 k-points) on 16 vCPUs (AMD EPYC), summing to 98 s.", "BoltzTraP2, band interpolation and Boltzmann transport, 3 runs (6 atoms, 16 bands): from 7 s (165 irreducible k-points) to 17 s (1,074 irreducible k-points) on 4 vCPUs (AMD EPYC), summing to 33 s.", "Together these used 28 vCPU-minutes."]}}